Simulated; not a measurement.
{"material": "amorphous SiO₂/largely crystalline HfO₂ with an oxide layer of 75% Ag and 25% Mg", "family": "dipole layers between amorphous silica and largely crystalline hafnia", "design": {"dopant": "Mg", "codopant": "Ag", "share": 75}, "added_cations_1e14_per_cm2": {"Ag": 5.44, "Mg": 1.81}, "method": "Learned potentials made this structure. NEP89 quenched the two films, and PET-MAD relaxed them, and then, with every mass set to 25 u, melted the middle of the stack at 5000 K, held it at 3200 K for 4.5 ps, cooled it to 1400 K in 9 ps and then to 100 K, and relaxed it. r²SCAN at 500 eV (PAW, Γ point, dipole correction) then relaxed it for up to 12 steps, towards 0.12 eV/Å. Atoms tagged 0 stayed where the potentials put them, and those tagged 2 moved as one body. The undoped stacks' and crystalline oxides' values were calculated beforehand in the DFT code, with the same PAW files. A threshold shift is the vacuum step of a blank, which is the same stack with a layer of HfO₂, less this stack's.", "check_against_measurements": "This method missed its check: for six elements, differences between mean shifts were 0.32 V off, where 0.25 was allowed and predicting no change gives 0.44. That supports a large change's direction, and not its size. The other quantities are unchecked. No measured shift was compared for Ag.", "limits": "There is no silicon channel, gate metal or fixed charge, and the layer was put at the interface by hand. The potentials have no explicit long-range electrostatics. PET-MAD's energies favour large dipoles more than r²SCAN's do, so it probably exaggerates differences between layers. The slab's free faces can set its gap. The melt's height is fixed by an assumed volume for each oxide, which the added thickness mostly repeats.", "note": "This is one small glass. Its step scatters from glass to glass by 0.6 to 1.2 V, depending on the layer, so only the mean of many is a prediction. A state's shares are as the DFT code divides it among the atoms, and another division would give other shares.", "zero_of_the_shifts": "The blank only adds HfO₂ to HfO₂, which should shift nothing, yet its vacuum step lies 0.26 ± 0.05 V from that of the stack with no layer, for an unknown cause. So the zero of these shifts is unsure by about that much, and those from the blank were mostly more negative than the measured ones.", "threshold_shift_of_all_cells_V": {"mean": -0.831, "standard_error": 0.078, "cells": 123, "mean_from_the_stack_with_no_layer": -0.569}, "r2SCAN": {"vacuum_step_hafnia_less_silica_eV": -1.698, "slab_gap_eV": 2.801, "highest_filled_state_shares": {"O": 0.36, "Si": 0.01, "Hf": 0.02, "Ag": 0.6, "Mg": 0.0}, "lowest_empty_state_shares": {"O": 0.43, "Si": 0.03, "Hf": 0.05, "Ag": 0.47, "Mg": 0.02}, "threshold_shift_V": -0.229, "largest_force_left_eV_per_angstrom": 0.202, "dopants": {"Ag": {"effective_coordination_number": 2.34, "oxygen_bond_angstrom": 2.186, "share_of_its_oxygens_on_Si": 0.45, "share_of_its_oxygens_on_Hf": 0.55}, "Mg": {"effective_coordination_number": 3.85, "oxygen_bond_angstrom": 1.989, "share_of_its_oxygens_on_Si": 0.25, "share_of_its_oxygens_on_Hf": 0.75}}, "Si_O_Si_bridges": 45, "oxygens_on_one_Si": 6, "O_O_bonds": 0}, "structure_from_the_learned_potentials": {"cell_angstrom": [10.5, 10.5, 28.0], "elements": "O O O O Si O O Si Si Si O O Si O O O O Si Si O O O O O Si Si O Si O O O O O Si Si Si O Si Si Si Si O O O O O O Si O O O O O O O O O O Si Si Si O O Si O O Si O O O Si O O O O O Hf O O Hf O O O O Hf O O O O O O O Hf O Hf O Hf O O Hf O O Hf Hf Hf Hf O Hf Hf O O Hf O O Hf O O O O O O Hf Hf O Hf O O O O O Hf Hf Hf O O Hf O Hf O O Hf O O O O Ag O O Mg Ag O Ag Ag Mg O Ag Ag", "tags": "1011010000011000100100010110010101111111100011011001010111101110100100012111122221221221111122111222111211122112121221212111211212122222122112221111111111111", "positions_angstrom": [[1.179, 5.853, 10.521], [8.428, 9.501, 7.207], [1.157, 2.878, 9.42], [1.515, 6.439, 13.183], [6.46, 1.243, 5.731], [7.412, 8.662, 12.089], [7.334, 5.438, 5.448], [0.918, 10.482, 6.245], [5.293, 10.36, 7.975], [8.407, 6.592, 5.906], [3.147, 2.494, 5.814], [9.055, 5.409, 13.015], [7.037, 7.685, 10.872], [2.041, 4.934, 5.784], [6.105, 4.55, 7.697], [6.341, 0.931, 7.323], [5.242, 0.091, 9.568], [0.314, 2.493, 8.057], [7.405, 8.448, 7.903], [1.552, 10.278, 10.131], [0.814, 1.424, 6.967], [8.409, 8.034, 5.075], [5.873, 8.886, 7.514], [4.971, 5.296, 9.799], [0.693, 5.272, 6.652], [4.773, 1.376, 10.467], [7.662, 1.513, 13.307], [3.574, 0.929, 5.859], [9.287, 2.164, 8.451], [4.855, 2.69, 9.503], [3.861, 0.274, 7.334], [3.431, 0.898, 11.206], [2.281, 0.068, 5.347], [0.554, 9.552, 9.079], [2.432, 7.904, 13.413], [1.895, 5.444, 11.89], [3.467, 5.803, 11.743], [1.51, 6.832, 9.292], [9.184, 1.277, 9.856], [8.464, 4.954, 11.612], [2.245, 10.374, 11.618], [7.872, 6.982, 7.398], [10.147, 10.115, 5.296], [5.003, 0.852, 5.061], [5.641, 1.747, 11.78], [0.473, 8.027, 9.544], [0.218, 3.897, 7.316], [7.217, 2.108, 11.882], [1.692, 0.474, 13.025], [9.927, 5.966, 5.881], [1.153, 6.205, 7.879], [5.378, 7.555, 10.897], [7.592, 0.254, 5.07], [2.516, 8.771, 12.01], [3.555, 4.084, 7.824], [7.737, 1.362, 10.516], [3.104, 7.18, 9.467], [7.692, 6.196, 10.9], [0.367, 3.292, 10.81], [6.264, 4.364, 6.066], [4.222, 6.529, 10.47], [9.66, 10.308, 9.401], [9.622, 4.325, 10.629], [4.898, 4.13, 8.738], [10.14, 1.853, 11.099], [6.743, 2.852, 5.616], [3.355, 4.049, 6.199], [1.395, 3.884, 11.983], [0.94, 9.397, 7.449], [4.732, 4.597, 5.51], [8.635, 9.6, 5.598], [7.483, 8.419, 9.501], [4.586, 9.514, 21.124], [0.736, 1.031, 18.728], [3.237, 2.561, 17.195], [8.47, 4.272, 19.302], [9.647, 4.44, 17.435], [7.355, 0.767, 22.884], [2.057, 9.512, 20.918], [0.815, 2.514, 22.506], [7.354, 7.77, 22.895], [8.757, 2.486, 17.371], [7.354, 4.263, 22.89], [4.911, 4.268, 22.932], [4.5, 0.702, 17.345], [4.911, 7.762, 22.935], [4.59, 2.516, 21.119], [5.853, 7.53, 18.821], [8.481, 0.741, 19.274], [8.41, 7.768, 19.246], [5.979, 4.323, 18.677], [0.374, 0.799, 15.866], [6.06, 2.514, 22.513], [9.833, 9.513, 21.127], [4.661, 4.069, 17.188], [8.234, 5.99, 17.256], [7.159, 2.422, 18.741], [4.912, 0.766, 22.935], [7.306, 6.023, 20.935], [6.058, 9.514, 22.516], [1.644, 8.7, 14.559], [9.65, 7.564, 15.342], [9.643, 0.576, 17.544], [0.809, 6.014, 22.509], [2.093, 2.532, 18.83], [1.863, 9.69, 18.792], [10.027, 4.471, 15.563], [3.471, 7.764, 21.404], [6.054, 6.015, 22.516], [3.261, 4.234, 19.315], [0.867, 4.037, 18.422], [8.718, 7.766, 21.417], [5.833, 2.293, 17.128], [7.304, 9.516, 20.931], [7.118, 6.003, 18.918], [4.588, 6.016, 21.116], [10.167, 4.268, 22.937], [8.232, 9.566, 17.2], [2.108, 7.767, 22.882], [5.972, 0.719, 18.994], [9.834, 6.018, 21.123], [2.086, 5.872, 18.716], [6.886, 9.408, 18.748], [3.288, 0.744, 19.222], [3.474, 4.265, 21.401], [3.545, 5.921, 17.322], [3.973, 0.681, 15.271], [2.061, 2.517, 20.918], [2.728, 9.897, 17.035], [2.108, 4.261, 22.875], [2.054, 0.073, 15.016], [3.476, 0.764, 21.401], [8.722, 4.266, 21.415], [10.168, 0.766, 22.935], [9.837, 2.518, 21.123], [0.813, 9.512, 22.508], [0.345, 6.392, 17.834], [8.725, 0.766, 21.413], [2.108, 0.762, 22.872], [2.844, 7.826, 19.112], [9.416, 7.744, 17.259], [2.058, 6.021, 20.922], [10.165, 7.762, 22.939], [7.31, 2.52, 20.929], [5.707, 4.496, 15.623], [7.745, 4.298, 14.776], [7.404, 3.717, 11.814], [0.157, 9.205, 17.946], [10.273, 5.97, 14.372], [4.919, 6.076, 14.665], [3.925, 7.682, 13.927], [5.664, 8.868, 13.391], [8.523, 8.281, 13.78], [4.301, 7.809, 17.631], [5.396, 9.423, 17.272], [5.807, 1.048, 14.328], [9.413, 1.236, 14.397]]}, "structure_after_r2SCAN": {"cell_angstrom": [10.5, 10.5, 28.0], "elements": "O O O O Si O O Si Si Si O O Si O O O O Si Si O O O O O Si Si O Si O O O O O Si Si Si O Si Si Si Si O O O O O O Si O O O O O O O O O O Si Si Si O O Si O O Si O O O Si O O O O O Hf O O Hf O O O O Hf O O O O O O O Hf O Hf O Hf O O Hf O O Hf Hf Hf Hf O Hf Hf O O Hf O O Hf O O O O O O Hf Hf O Hf O O O O O Hf Hf Hf O O Hf O Hf O O Hf O O O O Ag O O Mg Ag O Ag Ag Mg O Ag Ag", "tags": "1011010000011000100100010110010101111111100011011001010111101110100100012111122221221221111122111222111211122112121221212111211212122222122112221111111111111", "positions_angstrom": [[1.216, 5.798, 10.459], [8.428, 9.501, 7.207], [1.165, 2.865, 9.412], [1.484, 6.362, 13.091], [6.46, 1.243, 5.731], [7.297, 8.718, 12.125], [7.334, 5.438, 5.448], [0.918, 10.482, 6.245], [5.293, 10.36, 7.975], [8.407, 6.592, 5.906], [3.147, 2.494, 5.814], [8.905, 5.11, 12.958], [6.998, 7.753, 10.882], [2.041, 4.934, 5.784], [6.105, 4.55, 7.697], [6.341, 0.931, 7.323], [5.236, 0.09, 9.562], [0.314, 2.493, 8.057], [7.405, 8.448, 7.903], [1.579, 10.279, 10.049], [0.814, 1.424, 6.967], [8.409, 8.034, 5.075], [5.873, 8.886, 7.514], [4.99, 5.323, 9.761], [0.693, 5.272, 6.652], [4.75, 1.368, 10.454], [7.717, 1.856, 13.234], [3.574, 0.929, 5.859], [9.287, 2.164, 8.451], [4.826, 2.692, 9.501], [3.861, 0.274, 7.334], [3.427, 0.862, 11.197], [2.281, 0.068, 5.347], [0.544, 9.535, 9.061], [2.378, 7.839, 13.326], [1.92, 5.386, 11.824], [3.488, 5.745, 11.696], [1.518, 6.836, 9.278], [9.162, 1.257, 9.838], [8.389, 4.924, 11.447], [2.234, 10.328, 11.545], [7.872, 6.982, 7.398], [10.147, 10.115, 5.296], [5.003, 0.852, 5.061], [5.628, 1.746, 11.754], [0.469, 8.016, 9.555], [0.218, 3.897, 7.316], [7.187, 2.174, 11.766], [1.621, 0.435, 12.918], [9.927, 5.966, 5.881], [1.153, 6.205, 7.879], [5.354, 7.571, 10.888], [7.592, 0.254, 5.07], [2.495, 8.721, 11.931], [3.555, 4.084, 7.824], [7.71, 1.298, 10.482], [3.106, 7.194, 9.454], [7.733, 6.296, 10.903], [0.339, 3.294, 10.768], [6.264, 4.364, 6.066], [4.224, 6.533, 10.445], [9.66, 10.291, 9.401], [9.633, 4.363, 10.538], [4.898, 4.13, 8.738], [10.095, 1.875, 11.077], [6.743, 2.852, 5.616], [3.355, 4.049, 6.199], [1.356, 3.856, 11.966], [0.94, 9.397, 7.449], [4.732, 4.597, 5.51], [8.635, 9.6, 5.598], [7.471, 8.461, 9.504], [4.524, 9.061, 20.821], [0.658, 0.552, 18.54], [3.12, 2.093, 16.883], [8.42, 3.828, 19.004], [9.626, 3.99, 17.111], [7.293, 0.314, 22.58], [1.995, 9.059, 20.614], [0.753, 2.061, 22.203], [7.292, 7.317, 22.592], [8.682, 2.068, 17.067], [7.292, 3.81, 22.586], [4.849, 3.815, 22.629], [4.474, 0.263, 17.084], [4.849, 7.309, 22.632], [4.528, 2.063, 20.816], [5.815, 7.063, 18.494], [8.426, 0.318, 18.977], [8.362, 7.315, 18.945], [5.92, 3.913, 18.381], [0.36, 0.675, 15.741], [5.998, 2.062, 22.209], [9.771, 9.06, 20.823], [4.522, 3.626, 16.954], [8.198, 5.514, 16.919], [7.117, 2.01, 18.442], [4.851, 0.314, 22.632], [7.244, 5.57, 20.631], [5.996, 9.061, 22.212], [1.526, 8.638, 14.412], [9.644, 7.154, 15.094], [9.614, 0.15, 17.27], [0.747, 5.562, 22.205], [1.995, 2.066, 18.536], [1.821, 9.255, 18.495], [10.286, 4.035, 15.324], [3.41, 7.311, 21.1], [5.992, 5.562, 22.212], [3.214, 3.763, 18.991], [0.788, 3.597, 18.195], [8.657, 7.313, 21.114], [5.755, 1.906, 16.869], [7.242, 9.063, 20.627], [7.088, 5.549, 18.603], [4.526, 5.563, 20.812], [10.105, 3.815, 22.634], [8.191, 9.133, 16.914], [2.046, 7.315, 22.578], [5.938, 0.274, 18.683], [9.773, 5.565, 20.819], [2.007, 5.425, 18.436], [6.84, 8.962, 18.442], [3.243, 0.317, 18.951], [3.412, 3.813, 21.097], [3.427, 5.477, 17.028], [4.042, 0.338, 15.004], [1.999, 2.064, 20.614], [2.688, 9.584, 16.769], [2.046, 3.808, 22.572], [2.025, -0.021, 14.863], [3.414, 0.312, 21.098], [8.66, 3.814, 21.112], [10.106, 0.313, 22.632], [9.775, 2.065, 20.82], [0.751, 9.059, 22.204], [0.274, 5.951, 17.589], [8.663, 0.313, 21.109], [2.046, 0.309, 22.568], [2.797, 7.386, 18.807], [9.38, 7.314, 16.989], [1.996, 5.568, 20.619], [10.104, 7.31, 22.636], [7.248, 2.067, 20.625], [5.414, 4.126, 15.314], [7.289, 4.478, 14.305], [7.265, 3.753, 11.39], [0.142, 8.779, 17.594], [10.311, 5.591, 14.176], [4.737, 5.838, 14.427], [3.854, 7.579, 13.867], [5.566, 9.03, 13.53], [8.43, 8.026, 13.689], [4.254, 7.336, 17.312], [5.339, 8.97, 16.981], [5.887, 1.2, 14.28], [9.694, 1.998, 14.206]]}, "run_times": ["melt and quench of 2 cells with the learned potential PET-MAD, 64 runs (157 atoms): 2,581 to 6,597 s each on 4 vCPUs (AMD EPYC, Intel Xeon).", "r²SCAN relaxation, 125 runs (157 atoms): 120 to 1,118 s each on 16 vCPUs (AMD EPYC, Intel Xeon).", "HSE06 single point, 4 runs (157 atoms): 373 to 488 s each on 16 vCPUs (AMD EPYC)."]}